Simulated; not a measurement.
{"formula": "C12H10Cl2N2", "space_group": "P2_1/c", "property": "orbital make-up of the electronic states", "method": {"name": "r²SCAN+rVV10, with Löwdin's projections of the states", "program": "our DFT code", "known_error": "In our tests on 61 crystals, our DFT code and VASP agreed within 0.05 eV on a centre and 1 point on a share nine times in ten, but another choice of orbitals often changes a share by 10 to 60% of itself, and typically moves a centre by 0.1 eV, or by 0.3 for an early metal's d and 0.7 for a metal's p."}, "notes": ["Our DFT code projects the states on free atoms' orbitals, made orthogonal by Löwdin's method, and our own script averages over energy, so counts and shares are approximate.", "A shell's centre is the mean energy of the middle 80% of its filled states, over all its element's atoms, and its marks are the means around their 10% and 90% points. Its count includes its share of the bonds, so a formally empty shell has one too.", "What a shell has below the lowest energy that is counted, as in the 2s bands of N, O and F, is left out, so its count can be short.", "Energies are from the valence-band top, and states are counted down to −12 eV. A shell may have gaps between its marks, so its centre is a mean and needn't be a level. Weight in a distant band can pull a mark far out, and the centre too.", "The shares of the highest filled and the lowest empty state are means over any states that are degenerate with them. Those within 0.3 eV can differ, since a flatter band nearby can outweigh that state.", "The rest of the states lies in shells that aren't named, such as most elements' outer s, or in no orbital, as between the atoms.", "The remaining notes are on the crystal's structure and ground state.", "In a crystal of molecules, the gap in r²SCAN+rVV10 was typically 35 to 45% narrower than by G₀W₀ in our tests."], "values": {"filled_shells": {"C 2p": {"electrons_per_atom": 2.8, "centre_eV": -4.72, "lower_mark_eV": -9.0, "upper_mark_eV": -1.0}, "H 1s": {"electrons_per_atom": 0.7, "centre_eV": -5.55, "lower_mark_eV": -9.6, "upper_mark_eV": -2.6}, "N 2p": {"electrons_per_atom": 3.6, "centre_eV": -3.12, "lower_mark_eV": -8.9, "upper_mark_eV": -0.4}, "Cl 3p": {"electrons_per_atom": 5.1, "centre_eV": -2.5, "lower_mark_eV": -5.4, "upper_mark_eV": -1.4}}, "shares_within_0.3_eV_of_the_valence_band_top_percent": {"C 2p": 69, "N 2p": 21, "Cl 3p": 4, "H 1s": 1, "the rest": 5}, "shares_within_0.3_eV_of_the_conduction_band_bottom_percent": {"C 2p": 73, "N 2p": 19, "Cl 3p": 3, "H 1s": 1, "the rest": 5}, "shares_of_the_highest_filled_state_percent": {"C 2p": 80, "N 2p": 14, "Cl 3p": 3, "H 1s": 1, "the rest": 2}, "shares_of_the_lowest_empty_state_percent": {"C 2p": 74, "N 2p": 19, "Cl 3p": 1, "H 1s": 1, "the rest": 5}}, "structure": {"cell": {"a": 11.689, "b": 4.246, "c": 10.745, "beta": 92.98}, "sites": [["C", "4e", 0.0546, 0.0189, 0.4688], ["C", "4e", 0.0604, 0.2094, 0.3634], ["C", "4e", 0.1636, 0.2344, 0.3063], ["C", "4e", 0.2445, 0.6142, 0.962], ["C", "4e", 0.2576, 0.068, 0.3558], ["C", "4e", 0.3421, 0.7001, 0.5191], ["H", "4e", 0.0156, 0.6671, 0.6713], ["H", "4e", 0.1708, 0.118, 0.7245], ["H", "4e", 0.312, 0.4889, 0.5641], ["H", "4e", 0.3399, 0.0789, 0.314], ["H", "4e", 0.4061, 0.6444, 0.4525], ["N", "4e", 0.1456, 0.6375, 0.0179], ["Cl", "4e", 0.418, 0.5768, 0.1428]], "relaxed_in": "r²SCAN+rVV10", "starting_structure": "a measured one from the Crystallography Open Database"}, "ground_state": {"method": "r²SCAN+rVV10", "program": "our DFT code", "energy_above_hull_meV_per_atom": 293, "magnetic_order": "none"}, "run_times": {"this_property": ["Our DFT code, r²SCAN+rVV10 single point with density of states (52 atoms, 54 k-points, 390-point k-mesh for the density of states): 1.9 min on 16 vCPUs (Intel Xeon)."]}}